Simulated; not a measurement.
{"formula": "YScCF2", "space_group": "P3m1", "property": "lattice thermal conductivity", "of": {"temperature_K": 300}, "method": {"name": "the phonons' Boltzmann equation with three-phonon, four-phonon and isotope scattering, and wave-like tunnelling between branches, on forces from r²SCAN", "program": "The DFT code, phono3py 4.13 and FourPhonon 1.3, with our own scripts for the force constants", "known_error": "In our test of r²SCAN near 300 K on 44 crystals that are bonded in three dimensions, it lay typically 13% above single crystals' measured values and 50% above polycrystals', and one in ten was off by a factor of 2."}, "notes": ["Y and Sc are ordered here on sites with like surroundings, over which a real sample may mix them at random. The conductivity is the ordered model's. Scattering by disorder is left out, so the disordered alloy's may be several times lower, above all where it mixes unlike masses.", "The conductivity is a mean over directions, for the perfect lattice as it is at 0 K, whether or not that survives to this temperature.", "The force constants were fitted to the forces in 166 randomly displaced supercells, with Born charges found by perturbation theory with r²SCAN.", "The strongest bonds set the cubic forces' share, which says little of a loosely held atom.", "The carriers' medians are weighted by the heat that each mode carries, and that of the free path needn't be the product of the other two. These medians follow whichever modes still carry the heat, so more scattering can raise them.", "Branches are counted from the lowest at each wavevector.", "The phonons' mesh has 2,601 wavevectors, and a listed mode's share of the heat is that of all its equivalent wavevectors together. The modes nearest Γ also stand for the longer waves that the mesh misses, so their shares, and those of the lowest frequencies, depend on the mesh.", "Tunnelling between branches is in the conductivity, and is left out of the shares of the heat and of the medians.", "Wavevectors q are in the reciprocal axes of the conventional cell.", "The remaining notes are on the crystal's structure and ground state.", "The gap in r²SCAN is typically 20 to 30% too narrow, by our tests."], "values": {"conductivity_W_per_m_K": 4.8, "conductivity_by_axis_W_per_m_K": {"a": 5.6, "b": 5.6, "c": 3.3}, "isotopically_pure_conductivity_W_per_m_K": 4.8, "conductivity_in_100_nm_grains_W_per_m_K": 3.8, "conductivity_by_axis_within_one_100_nm_grain_W_per_m_K": {"a": 4.4, "b": 4.4, "c": 2.6}, "frequency_below_which_heat_is_carried_in_100_nm_grains_cm-1": {"50%": 105, "90%": 342}, "percent_of_heat_by_the_lowest_three_branches_in_100_nm_grains": 73, "lattice_thermal_diffusivity_mm2_per_s": 1.9, "isochoric_heat_capacity_MJ_per_m3_K": 2.6, "heat_carriers": {"median_free_path_nm": 15, "median_speed_km_per_s": 3.7, "median_lifetime_ps": 3.6, "percent_of_heat_capacity_that_carries_half_the_heat": 1.3}, "frequency_below_which_heat_is_carried_cm-1": {"50%": 89, "90%": 281}, "percent_of_heat_by_frequency_cm-1": {"0 to 50": 25, "50 to 100": 32, "100 to 150": 19, "150 to 200": 9, "200 to 250": 4, "250 to 300": 2, "300 to 350": 1, "350 to 400": 1, "400 to 450": 1, "450 to 500": 2, "over 500": 3}, "percent_of_heat_by_branch": {"1": 25, "2": 24, "3": 29, "4": 4, "5": 4, "6": 1, "7 to 15": 13}, "modes_that_carry_the_most_heat": [{"branch": 3, "at": "q = (1/17, 0, 0)", "equivalent_wavevectors": 6, "frequency_cm-1": 45, "speed_km_per_s": 7.0, "lifetime_ps": 19, "percent_of_heat": 5.4}, {"branch": 1, "at": "q = (1/17, 0, 0)", "equivalent_wavevectors": 6, "frequency_cm-1": 25, "speed_km_per_s": 4.0, "lifetime_ps": 58, "percent_of_heat": 5.2}, {"branch": 3, "at": "q = (0, 1/17, 1/9)", "equivalent_wavevectors": 6, "frequency_cm-1": 64, "speed_km_per_s": 7.1, "lifetime_ps": 11, "percent_of_heat": 2.8}, {"branch": 2, "at": "q = (1/17, 0, 1/9)", "equivalent_wavevectors": 6, "frequency_cm-1": 40, "speed_km_per_s": 4.4, "lifetime_ps": 22, "percent_of_heat": 2.1}, {"branch": 3, "at": "q = (1/17, 1/17, 1/9)", "equivalent_wavevectors": 12, "frequency_cm-1": 89, "speed_km_per_s": 6.7, "lifetime_ps": 5.6, "percent_of_heat": 2.0}, {"branch": 2, "at": "q = (1/17, 0, 0)", "equivalent_wavevectors": 6, "frequency_cm-1": 28, "speed_km_per_s": 4.3, "lifetime_ps": 17, "percent_of_heat": 1.9}, {"branch": 3, "at": "q = (1/17, 0, 1/9)", "equivalent_wavevectors": 6, "frequency_cm-1": 60, "speed_km_per_s": 6.7, "lifetime_ps": 7.2, "percent_of_heat": 1.6}, {"branch": 3, "at": "q = (1/17, 1/17, 0)", "equivalent_wavevectors": 6, "frequency_cm-1": 77, "speed_km_per_s": 6.7, "lifetime_ps": 7.9, "percent_of_heat": 1.5}], "heat_capacity_weighted_anharmonic_linewidth_percent_of_frequency": 3.4, "cubic_forces_at_classical_thermal_displacements_percent_of_harmonic": 14, "four_phonon_percent_of_heat_carrying_phonons_scattering": 9, "tunnelling_percent_of_conductivity": 7}, "structure": {"cell": {"a": 3.522, "c": 6.194}, "sites": [["Y", "1a", 0, 0, 0], ["Sc", "1b", "1/3", "2/3", 0.4204], ["C", "1c", "2/3", "1/3", 0.2208], ["F", "1a", 0, 0, 0.5801], ["F", "1b", "1/3", "2/3", 0.8148]], "relaxed_in": "r²SCAN", "starting_structure": "a calculated one from the Open Quantum Materials Database"}, "ground_state": {"method": "r²SCAN", "program": "dft", "energy_above_hull_meV_per_atom": 61, "magnetic_order": "none"}, "notes_on_the_results": {"notes": ["The conductivity would be 9% higher without four-phonon scattering, and 1% higher in the relaxation-time approximation.", "Our own correction for the longest sound waves, which phono3py's mesh samples poorly, gives 10% of the conductivity.", "The grains' walls are taken to scatter every phonon. The conductivity in grains includes 0.34 W/(m K) of tunnelling, which was calculated again with the walls' scattering added to the modes' widths. The values by axis within one grain include tunnelling.", "Tunnelling isn't calculated again for the mean values without four-phonon scattering and with one isotope of each element, but is held at 0.34 W/(m K).", "By the fitted force constants, the lowest optical mode at Γ is 164 cm⁻¹, moving the atoms mostly perpendicular to c, with 63% of its kinetic energy on Sc and 34% on Y; and the lowest mode of the waves that double the cell, at A, is 88 cm⁻¹, moving the atoms mostly perpendicular to c, with 68% of its kinetic energy on Y and 23% on Sc. A mode can be low because its atoms are heavy, so these shares needn't show which atom is held most loosely.", "A separate calculation of its harmonic spectrum, by frozen waves, found no imaginary mode at its own wavevectors."]}, "run_times": {"this_property": ["Drawing of randomly displaced supercells: 1 s on 4 vCPUs (Intel Xeon).", "r²SCAN single point, 166 runs: from 10 s (20 atoms, 20 k-points) to 25 s (25 atoms, 25 k-points) on 4 vCPUs, summing to 47 min.", "r²SCAN single point, 4 runs (30 atoms): from 9 s to 21 s (both of those: 36 k-points) on 16 vCPUs, summing to 54 s.", "r²SCAN DFPT permittivity and Born charges with their ground state (5 atoms, 243 k-points, further k-points of its own for the field's response): 26 s on 4 vCPUs (Intel Xeon).", "phono3py and FourPhonon, phonon Boltzmann transport with three-phonon scattering and randomly sampled four-phonon processes, after a fit of force constants to given forces (5 atoms, 2,601 three-phonon q-points): 4.0 min on 16 vCPUs (AMD EPYC).", "Together these used 4.5 vCPU-hours."]}}